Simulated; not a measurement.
{"formula": "Ta2Mo", "space_group": "I4/mmm", "property": "optical response and colour of a metal", "method": {"name": "r²SCAN", "program": "dft", "known_error": "In our tests on 21 metals, its reflectance near 633 nm missed the measured one by 4 percentage points in the median, but by 19 to 28 in copper, TiN and AuAl₂, and in an earlier test by 38 in VN."}, "notes": ["The spectrum is that of independent particles, without local fields or spin–orbit coupling. The free electrons' damping isn't calculated, but taken as 0.1 eV. The transitions between bands are smeared by 0.1 eV, and their lifetimes, which would smooth peaks and dips, are left out.", "A reflectance is a flat surface's at normal incidence, and the colour is that of its mirror reflection in daylight. They and ε are means over polarisations. The film is free-standing and has that mean ε, and the sunlight is AM1.5G. The sphere is far smaller than the wavelength, and a value for a range is a mean over photon energy. The dip is the lowest clear local minimum from 390 to 750 nm, and its place is only rough.", "The lowest plasmon is taken as the first energy at which ε₁ rises through zero with an ε₂ under 2, or under 5 if that zero is sharp. The strongest peak of energy loss can lie far higher. Over 8 eV ε₁ often grazes zero, so the plasmon can be many eV wide, and another zero could have counted. Its energy hasn't been tested against measurement."], "structure": {"cell": {"a": 3.231, "c": 9.835}, "sites": [["Ta", "4e", 0, 0, 0.3409], ["Mo", "2a", 0, 0, 0]], "relaxed_in": "r²SCAN", "starting_structure": "a calculated one from the Alexandria database"}, "values": {"unscreened_plasma_energy_of_free_electrons_eV": 6.72, "least_unscreened_plasma_energy_over_polarisations_eV": 5.21, "polarisation_of_plasmon_and_onset": "across c", "lowest_plasmon_eV": 14.47, "interband_onset_eV": null, "reflectance_percent": {"450 nm": 52, "550 nm": 53, "633 nm": 55, "650 nm": 55}, "permittivity_at_633_nm": {"ε1": 0.46, "ε2": 22}, "dip_in_reflectance": {"wavelength_nm": 480, "reflectance_percent": 50}, "interband_ε2": {"0.5 eV": 68, "0.75 eV": 29, "1 eV": 20, "1.25 eV": 31, "1.5 eV": 25, "2 eV": 21, "3 eV": 22, "5 eV": 17}, "colour_CIELAB": {"L*": 78, "a*": 1, "b*": 1, "C*": 2}, "sunlight_absorbed_by_an_opaque_piece_percent": 37, "daylight_through_a_10_nm_film_percent": 21, "width_of_hyperbolic_range_eV": 0.0, "absorption_of_a_small_sphere_in_water_um2_per_um3": {"400 to 700 nm": 11, "700 to 1350 nm": 5.0}, "mean_interband_ε2_from_800_to_2500_nm": 30}, "ground_state": {"method": "r²SCAN", "program": "dft", "energy_above_hull_meV_per_atom": 0, "magnetic_order": "none"}, "notes_on_the_results": {"notes": ["The free electrons' plasma energy is 6.72 eV (7.4 across c and 5.2 along c). The plasmon is given for light polarised across c, where the crystal conducts best. That polarisation's ε₁ first rises through zero at 1.79 eV, but with an ε₂ of 21 that is too damped to count as a plasmon. The lowest zero that is sharp, or has little loss, is the plasmon at 14.47 eV.", "Up to 8 eV, the mean ε₂ of the transitions between bands has a local peak of 31 at 1.3 eV. For light polarised across c, the ε₂ of the transitions between bands is already over 1 at 0.3 eV, the lowest energy that is looked at, so no onset is given. A clear window, in which it stays under 1 just above the plasmon, is looked for only where the plasmon lies under 5 eV.", "At 633 nm, by axis, ε is 1.3 + 22i across c and −1.2 + 21i along c.", "The absorption of a small sphere of it in water has no strong, clear peak between 0.5 and 5 eV, but rises to 31 μm² per μm³ by 5 eV. The sphere's plasmon needs ε₁ near −3.5 and a small ε₂.", "From 3.20 eV to 3.71 eV, ε₁ is negative for one polarisation and positive for another, and that is the widest of several such stretches. But to count as hyperbolic it has to be larger in size than ε₂ in both, and no such range is 0.05 eV wide. Within that stretch it comes nearest at 3.40 eV, where ε is −0.87 + 19i across c and 0.78 + 20i along c."]}, "run_times": {"this_property": ["r²SCAN single point with independent-particle optics (3 atoms, 1,125 k-points, 31 empty bands): 88 s on 4 vCPUs (AMD EPYC)."]}}